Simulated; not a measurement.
{"formula": "CrPd6Sb", "space_group": "P4/mmm", "property": "orbital make-up of the electronic states", "method": {"name": "r²SCAN, with Löwdin's projections of the states", "program": "our DFT code", "known_error": "In our tests on 61 crystals, our DFT code and VASP agreed within 0.05 eV on a centre and 1 point on a share nine times in ten, but another choice of orbitals often changes a share by 10 to 60% of itself, and typically moves a centre by 0.1 eV, or by 0.3 for an early metal's d and 0.7 for a metal's p."}, "notes": ["Our DFT code projects the states on free atoms' orbitals, made orthogonal by Löwdin's method, and our own script averages over energy, so counts and shares are approximate.", "A shell's centre is the mean energy of the middle 80% of its filled states, over all its element's atoms, and its marks are the means around their 10% and 90% points. Its count includes its share of the bonds, so a formally empty shell has one too.", "Energies are from the Fermi level, and states are counted down to −12 eV, or −17 for Cr 3d, Sb 5s and Sb 5p. A shell may have gaps between its marks, so its centre is a mean and needn't be a level. Weight in a distant band can pull a mark far out, and the centre too.", "Densities of states are of both spins, and are converged to about 5%, except beside narrow peaks and in dips. Those at the Fermi level are averaged over about 0.1 eV, so beside a steep edge they take in its tail.", "The rest of the states lies in shells that aren't named, such as most elements' outer s, or in no orbital, as between the atoms. Most metals' empty p shells aren't projected on, so their neighbours' counts and shares take in part of that weight.", "These states are calculated without spin–orbit coupling, which would split Sb 5p.", "The remaining notes are on the crystal's structure and ground state.", "r²SCAN puts the magnetic metals Cr, Fe and Co too low in energy beside many of their compounds, so one that has been made can seem unstable, most of all where that element is among its competing phases.", "r²SCAN can give a metal moments that are too large, or that the real one lacks, and can choose the wrong order."], "structure": {"cell": {"a": 3.981, "c": 7.816}, "sites": [["Cr", "1a", 0, 0, 0], ["Pd", "1c", 0.5, 0.5, 0], ["Pd", "1d", 0.5, 0.5, 0.5], ["Pd", "4i", 0, 0.5, 0.2458], ["Sb", "1b", 0, 0, 0.5]], "relaxed_in": "r²SCAN", "starting_structure": "a calculated one from the Alexandria database"}, "values": {"filled_shells": {"Cr 3d": {"electrons_per_atom": 4.8, "centre_eV": -1.68, "lower_mark_eV": -4.1, "upper_mark_eV": -0.3}, "Pd 4d": {"electrons_per_atom": 9.4, "centre_eV": -2.81, "lower_mark_eV": -4.7, "upper_mark_eV": -0.9}, "Sb 5s": {"electrons_per_atom": 1.6, "centre_eV": -9.99, "lower_mark_eV": -11.6, "upper_mark_eV": -1.7}, "Sb 5p": {"electrons_per_atom": 3.0, "centre_eV": -4.93, "lower_mark_eV": -6.5, "upper_mark_eV": -1.3}}, "states_at_the_fermi_level_per_eV_per_atom": 0.68, "mean_states_per_eV_per_atom_in_ranges_from_the_fermi_level": {"−1.5 to 0 eV": 1.2, "−0.3 to 0 eV": 1.0, "0 to 0.3 eV": 0.53, "0 to 1.5 eV": 0.41}, "shares_at_the_fermi_level_percent": {"Pd 4d": 56, "Cr 3d": 26, "Sb 5p": 7, "Sb 5s": 1, "the rest": 9}, "states_at_the_fermi_level_per_eV_per_atom_of_its_element": {"Cr 3d": 1.44, "Pd 4d": 0.51, "Sb 5s": 0.061, "Sb 5p": 0.37}}, "ground_state": {"method": "r²SCAN", "program": "our DFT code", "energy_above_hull_meV_per_atom": 27, "magnetic_order": "antiferromagnetic"}, "notes_on_the_results": {"notes": ["Within 1.5 eV of the Fermi level the density of states, per eV and atom and averaged over about 0.1 eV, is highest (1.80) at the lower end of that range. Within 1.5 eV of the Fermi level it is lowest (0.32) at +0.60 eV."]}, "run_times": {"this_property": ["Our DFT code, r²SCAN single point with density of states (16 atoms, 245 k-points, 1,296-point k-mesh for the density of states, spin-polarised): 77 s on 16 vCPUs (AMD EPYC)."]}}